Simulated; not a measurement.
{"title": "The residual resistivity of amorphous Ir65Ti35", "composition, at.%": {"Ir": 65.0, "Ti": 35.0}, "series": ["The residual resistivity of amorphous Ir–Ti"], "method": "The Kubo–Greenwood formula, summed by our own script on the levels and velocities of plane-wave PAW DFT in VASP 6.6.1, in r²SCAN, PBEsol and LDA, all on structures that PBEsol relaxed at 400 eV on 2×2×2 k-points. Each method has one self-consistent run on each cell, on 8 other inequivalent k-points, at 400 eV, with a Gaussian smearing of 0.1 eV and the PBE PAW datasets Ti_pv and Ir. The runs have no spin, and no moments were tried. A periodic cell conducts perfectly by itself, so each one's conductivity, as a mean over directions, was summed with an added scattering rate η of 0.1 to 0.5 eV (a Lorentzian's half width), and fitted to 1/(ρ + aη) + cη. The result is the cells' mean ρ, and the extrapolation is our own. The atoms are at rest, so it leaves out phonons, as well as grain boundaries, surfaces, spin–orbit coupling and localisation beyond the cell.", "structures found by": "Three glasses of 140 atoms in a cube were quenched on the learned potential PET-MAD-XS, which has no spin, with every mass set to 40 u. Each random packing was held at 4200 K for 4 ps, cooled to 1260 K at a fixed volume, in 20 ps, and then further at zero pressure. The learned potential PET-MAD relaxed its atoms, and PBEsol then relaxed those and its volume. That is a far faster quench than any real one, and a deposited film may be less dense, differently ordered, partly crystalline or of several phases.", "our tests": "We haven't tested the size of the glass's cell, or the speed of its quench.", "lab check": "This method missed its lab check on glasses. r²SCAN (or PBEsol, for one with moments) was off by a factor of 1.5 on average, where our limit for passing is 1.35, against the measured resistivities of 14 amorphous alloys of transition metals with Si, Al or N. It was too low for 12 of them, and sevenfold too low for the richest in Si. It also put two of Ti with Si in the wrong order, among three pairs that differ only in composition. All were of two elements, only one had N, and none had Cu, Ru, Rh, Ir, B, C, O or two transition metals.", "results": {"r²SCAN": {"the residual resistivity, in µΩ·cm": 168, "the same from each cell alone, µΩ·cm": [160, 181, 162], "the same from η of 0.2 to 0.6 eV, µΩ·cm": 167, "states at the Fermi level, per eV and atom": 0.65}, "PBEsol": {"the residual resistivity, in µΩ·cm": 161, "the same from each cell alone, µΩ·cm": [155, 173, 157], "the same from η of 0.2 to 0.6 eV, µΩ·cm": 161, "states at the Fermi level, per eV and atom": 0.71}, "LDA": {"the residual resistivity, in µΩ·cm": 159, "the same from each cell alone, µΩ·cm": [152, 169, 154], "the same from η of 0.2 to 0.6 eV, µΩ·cm": 158, "states at the Fermi level, per eV and atom": 0.72}}, "the methods' range, as % of their mean": 6, "each element's rough share of the states at the Fermi level within the atoms' spheres, in r²SCAN, %": {"Ir": 69, "Ti": 31}, "the relaxed cells, in PBEsol": {"density, g/cm³": 15.7, "shortest and typical distance from an atom of the first element to the nearest of the second, Å": {"Ti–Ti": [2.63, 2.95], "Ti–Ir": [2.35, 2.51], "Ir–Ir": [2.47, 2.6]}}, "the first cell": {"vectors, Å": [[12.826, 0.0, 0.0], [0.0, 12.826, 0.0], [0.0, 0.0, 12.826]], "atoms, Å": [["Ti", 10.07, 3.09, 0.5], ["Ti", 3.75, 8.42, 3.85], ["Ti", 6.72, 8.4, 4.88], ["Ti", 2.67, 11.51, 12.54], ["Ti", 3.53, 5.97, 8.59], ["Ti", 9.43, 10.14, 4.63], ["Ti", 5.25, 6.4, 1.53], ["Ti", 2.22, 2.83, 9.23], ["Ti", 3.75, 9.22, 8.21], ["Ti", 11.89, 3.53, 3.03], ["Ti", 1.6, 4.33, 2.16], ["Ti", 7.66, 10.1, 11.52], ["Ti", 9.14, 9.08, 8.99], ["Ti", 7.66, 6.95, 10.85], ["Ti", 7.81, 6.13, 3.37], ["Ti", 12.04, 7.88, 8.78], ["Ti", 4.51, 2.18, 6.2], ["Ti", 12.11, 11.05, 8.54], ["Ti", 6.17, 3.91, 4.29], ["Ti", 2.89, 6.18, 5.7], ["Ti", 7.53, 5.58, 6.36], ["Ti", 11.39, 0.69, 1.95], ["Ti", 7.49, 1.42, 4.35], ["Ti", 8.43, 0.91, 1.19], ["Ti", 0.03, 10.07, 5.66], ["Ti", 1.13, 2.47, 5.13], ["Ti", 7.22, 2.31, 11.88], ["Ti", 10.35, 5.6, 9.64], ["Ti", 7.59, 10.44, 1.67], ["Ti", 1.0, 7.69, 3.95], ["Ti", 6.52, 0.4, 7.52], ["Ti", 10.92, 5.86, 4.82], ["Ti", 9.66, 2.7, 10.13], ["Ti", 11.98, 8.15, 0.61], ["Ti", 7.0, 10.34, 7.07], ["Ti", 12.09, 11.17, 0.37], ["Ti", 4.52, 11.18, 3.31], ["Ti", 6.07, 4.59, 10.26], ["Ti", 4.32, 9.63, 11.04], ["Ti", 12.79, 1.71, 11.04], ["Ti", 1.24, 12.1, 2.77], ["Ti", 3.82, 12.12, 6.83], ["Ti", 3.03, 2.4, 0.4], ["Ti", 5.03, 12.72, 11.11], ["Ti", 2.05, 7.23, 11.18], ["Ti", 12.75, 5.07, 7.27], ["Ti", 9.83, 3.7, 7.35], ["Ti", 11.98, 1.22, 7.22], ["Ti", 10.35, 5.96, 0.11], ["Ir", 11.66, 11.49, 3.61], ["Ir", 11.03, 0.4, 9.58], ["Ir", 2.18, 1.17, 7.01], ["Ir", 9.0, 12.23, 3.08], ["Ir", 8.65, 0.49, 10.85], ["Ir", 1.66, 7.48, 8.29], ["Ir", 2.36, 8.63, 6.09], ["Ir", 2.39, 10.74, 4.65], ["Ir", 10.75, 9.22, 6.83], ["Ir", 0.22, 9.7, 2.34], ["Ir", 3.0, 6.09, 3.15], ["Ir", 11.57, 3.53, 5.61], ["Ir", 9.95, 8.0, 11.0], ["Ir", 5.74, 8.85, 2.49], ["Ir", 9.65, 11.36, 8.02], ["Ir", 2.37, 4.07, 6.97], ["Ir", 7.79, 6.22, 0.8], ["Ir", 3.78, 8.29, 0.29], ["Ir", 0.49, 11.69, 11.03], ["Ir", 0.3, 5.52, 0.25], ["Ir", 7.14, 2.91, 6.8], ["Ir", 4.77, 10.05, 5.72], ["Ir", 1.43, 3.64, 11.66], ["Ir", 6.9, 12.37, 12.6], ["Ir", 5.44, 6.35, 4.17], ["Ir", 0.99, 5.17, 9.49], ["Ir", 2.75, 9.96, 2.02], ["Ir", 9.65, 1.67, 5.74], ["Ir", 10.16, 10.91, 10.62], ["Ir", 9.59, 2.19, 3.03], ["Ir", 4.98, 6.96, 10.98], ["Ir", 6.25, 12.67, 2.3], ["Ir", 7.7, 3.49, 1.4], ["Ir", 0.72, 12.53, 5.4], ["Ir", 1.54, 7.5, 1.44], ["Ir", 6.36, 8.34, 12.77], ["Ir", 9.78, 7.41, 2.43], ["Ir", 5.53, 1.88, 0.82], ["Ir", 3.05, 0.58, 4.4], ["Ir", 2.45, 1.01, 11.14], ["Ir", 8.18, 4.69, 8.87], ["Ir", 2.92, 11.69, 9.84], ["Ir", 0.81, 0.47, 8.99], ["Ir", 11.78, 1.21, 4.36], ["Ir", 4.89, 7.57, 6.58], ["Ir", 12.18, 6.68, 11.03], ["Ir", 1.29, 9.44, 12.52], ["Ir", 10.33, 9.94, 2.07], ["Ir", 4.29, 3.95, 2.03], ["Ir", 3.09, 5.62, 0.32], ["Ir", 8.54, 4.54, 11.67], ["Ir", 11.44, 8.53, 4.14], ["Ir", 12.68, 7.41, 6.29], ["Ir", 11.01, 11.98, 6.05], ["Ir", 3.48, 4.8, 10.75], ["Ir", 12.13, 6.2, 2.53], ["Ir", 5.6, 12.73, 5.16], ["Ir", 1.67, 10.96, 7.47], ["Ir", 3.24, 3.62, 4.39], ["Ir", 8.7, 4.0, 4.81], ["Ir", 8.9, 1.16, 8.16], ["Ir", 4.71, 2.45, 11.06], ["Ir", 4.66, 3.52, 8.51], ["Ir", 3.54, 0.11, 1.57], ["Ir", 6.35, 8.88, 9.49], ["Ir", 4.32, 0.99, 8.81], ["Ir", 5.07, 4.86, 6.38], ["Ir", 9.5, 11.53, 0.23], ["Ir", 1.52, 1.88, 2.64], ["Ir", 6.08, 6.43, 8.58], ["Ir", 10.79, 0.91, 12.31], ["Ir", 10.12, 6.6, 7.39], ["Ir", 7.59, 11.4, 9.5], ["Ir", 5.0, 10.71, 0.58], ["Ir", 6.99, 10.73, 4.17], ["Ir", 5.82, 4.54, 12.7], ["Ir", 5.12, 1.91, 3.42], ["Ir", 8.94, 8.53, 0.37], ["Ir", 8.32, 12.22, 5.84], ["Ir", 1.65, 9.5, 9.88], ["Ir", 5.22, 11.25, 8.85], ["Ir", 11.56, 4.08, 11.48], ["Ir", 6.83, 2.2, 9.39], ["Ir", 12.1, 9.35, 10.92], ["Ir", 7.73, 7.96, 7.27], ["Ir", 11.91, 3.16, 8.9], ["Ir", 9.8, 4.77, 2.45], ["Ir", 0.82, 0.41, 0.47], ["Ir", 0.78, 5.1, 4.66], ["Ir", 9.08, 7.6, 5.08], ["Ir", 12.64, 2.84, 0.76]]}, "run_times": ["melting and quenching, on the learned potential PET-MAD-XS, 3 runs (140 atoms): 1,750 to 1,763 s each on 4 vCPUs (AMD EPYC).", "relaxations with the learned potential PET-MAD, and not DFT, 3 runs (140 atoms): 20 to 26 s each on 4 vCPUs (Intel Xeon).", "PBEsol relaxation, in VASP, 5 runs (140 atoms): 763 to 3,617 s each on 32 vCPUs (AMD EPYC).", "r²SCAN single point with optical matrix elements, in VASP, 3 runs (140 atoms): 1,660 to 3,069 s each on 32 vCPUs (AMD EPYC, Intel Xeon).", "PBEsol single point with optical matrix elements, in VASP, 3 runs (140 atoms): 1,674 to 1,779 s each on 32 vCPUs (AMD EPYC, Intel Xeon).", "LDA single point with optical matrix elements, in VASP, 3 runs (140 atoms): 1,499 to 1,874 s each on 32 vCPUs (AMD EPYC, Intel Xeon)."]}